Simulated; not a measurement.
{"formula": "Tl5UTe4", "space_group": "C2/m", "property": "Bader charges", "method": {"name": "r²SCAN+rVV10, with Bader's analysis of the density", "program": "our DFT code", "known_error": "In our tests on over 100 crystals, our DFT code's and VASP's mean charges of an element differed by 0.01 e in the median, and by about 0.3 e at most, in perchlorates, where our DFT code's match a calculation with all the electrons."}, "notes": ["Sites are numbered by element in the order of the structure's list, and are given only where an element's atoms differ by 0.05 e or more.", "A Bader charge is not an oxidation state: in a salt it's usually smaller, and in an alloy it also counts how the atoms share the space.", "Our own script averages the atoms' charges, and gives any maximum of the density on a bond between two like atoms of a non-metal or metalloid to those atoms.", "Electrons between the atoms, as in an electride, count as an atom's unless the density has a maximum there.", "The values leave out spin–orbit coupling.", "The remaining notes are on the crystal's structure and ground state.", "A partly filled 5f shell has several states in r²SCAN, and a calculation can end in one that is up to 0.1 eV per atom above the lowest, with another gap and another ranking of the magnetic orders. In our tests, r²SCAN's volumes for metals with moments on uranium ran from 4% too small to 7% too large.", "DFT can miss strong correlation in the 5f bands of uranium, so the real states at the Fermi level may be quite different.", "r²SCAN+rVV10 can give a metal moments that are too large, or that the real one lacks, and can choose the wrong order."], "caution": "The crystal's structure or ground state is in some doubt; see the notes after the results.", "structure": {"cell": {"a": 18.084, "b": 4.564, "c": 9.093, "beta": 113.69}, "sites": [["Tl", "2a", 0, 0, 0], ["Tl", "4i", 0.2592, 0, 0.3706], ["Tl", "4i", 0.3645, 0, 1.0069], ["U", "2c", 0, 0, 0.5], ["Te", "4i", 0.1702, 0, 0.7836], ["Te", "4i", 0.4405, 0, 0.6671]], "relaxed_in": "r²SCAN+rVV10", "starting_structure": "a calculated one from the Alexandria database"}, "values": {"mean_charges_e": {"Tl": 0.37, "U": 1.72, "Te": -0.9}, "charges_of_unlike_sites_e": {"Te1": -0.81, "Te2": -0.99}, "mean_basin_volumes_Å3": {"Tl": 31.0, "U": 24.4, "Te": 41.0}}, "ground_state": {"method": "r²SCAN+rVV10", "program": "our DFT code", "energy_above_hull_meV_per_atom": 32, "magnetic_order": "antiferromagnetic"}, "notes_on_the_results": {"notes": ["The remaining notes are on the crystal's structure and ground state.", "The ground state's moments on uranium are the spins alone, without the orbital moments that spin–orbit coupling brings. The real moments on uranium, and their order, may be quite different, and in many such metals they vanish.", "Spin–orbit coupling takes the ground state's density of states at the Fermi level from 0.18 to 0.22 per eV per atom."]}, "run_times": {"this_property": ["Our DFT code, r²SCAN+rVV10 single point with Bader charges (20 atoms, 144 k-points, spin-polarised): 4.8 min on 16 vCPUs (Intel Xeon)."]}}